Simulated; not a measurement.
{"formula": "TiMnCoGa", "space_group": "Pmmm", "property": "magnetocrystalline anisotropy and orbital moments", "method": {"name": "r²SCAN with spin–orbit coupling, in the projected form, by second variation, summed by tetrahedra", "program": "dft", "known_error": "On 20 ferromagnetic metals in our tests, given their measured structures and orders, it had the measured easy direction for 16 and the anisotropy constant within a factor of two for 10, but another order can reverse its sign. r²SCAN has no unique form for spins that can tilt. On 60 random magnets with small cells, in the DFT code but with smearing, older PAW data and coarser k-meshes, the spin–orbit part in its multicollinear form, which we trust less, differed from the projected form's by a median of 21%, and had the other sign for 6. In the projected form, second variation came within 10% of self-consistent runs for 56 of the 58 of those that had both."}, "notes": ["The anisotropy is for 0 K, and includes the dipolar energy. We haven't tested the orbital moments against measurements.", "The remaining notes are on the crystal's structure and ground state.", "r²SCAN puts the magnetic metals Cr, Fe and Co too low in energy beside many of their compounds, so one that has been made can seem unstable, most of all where that element is among its competing phases.", "r²SCAN can give a metal moments that are too large, or that the real one lacks, and can choose the wrong order."], "values": {"anisotropy_constant_MJ_per_m3": 0.77, "anisotropy_energy_meV_per_magnetic_atom": 0.13, "easy_axis": "c", "hard_axis": "b", "direction_is_clear_of_the_k_point_error": true, "orbital_moments_μB": {"spins along c": {"Mn": 0.018, "Co": 0.069}, "spins along a": {"Mn": 0.016, "Co": 0.055}}}, "structure": {"cell": {"a": 3.28, "b": 4.035, "c": 3.966}, "sites": [["Ti", "1a", 0, 0, 0], ["Mn", "1f", 0.5, 0.5, 0], ["Co", "1d", 0.5, 0, 0.5], ["Ga", "1g", 0, 0.5, 0.5]], "relaxed_in": "r²SCAN", "starting_structure": "a calculated one from the Alexandria database"}, "ground_state": {"method": "r²SCAN", "program": "dft", "energy_above_hull_meV_per_atom": 114, "magnetic_order": "antiferromagnetic"}, "notes_on_the_results": {"notes": ["In the calculated order, spins are parallel out to 2.83 Å, and opposed in all of the Co–Co pairs at 3.28 Å and in all of the Mn–Mn pairs at 3.28 Å. The real crystal's pattern can be another.", "Spin–orbit coupling is added to the collinear state by second variation. In r²SCAN the spin moments within atomic spheres are Mn ±2.76, Co ±1.49 μB. The magnetic atoms are taken to be those of Mn and Co.", "The easiest direction is c. Spins along a cost 0.125 meV per magnetic atom more, and along b, the hardest, 0.211. The barrier between the first two is K = 0.77 MJ/m³, to within about 0.01 from the k-points and how they are summed.", "In meV per magnetic atom, the energy along a less that along c is made of +0.059 from spin–orbit coupling in second variation with smearing, +0.004 from removing the smearing and +0.062 from the dipolar fields between the atoms (without a sample's shape). Half the change in each element's spin–orbit energy is Ti −0.028, Mn +0.034, Co +0.040, Ga +0.011. That splits what two elements cause together equally between them, and would add up to the first part if second order were exact.", "Orbital moments are means over a site's atoms, projected on orthogonalised (Löwdin) atomic orbitals, in second variation, and positive where parallel to the atom's spin.", "The dipolar part is summed over the spin density of the run without spin–orbit coupling. It leaves out each atom's field on itself, taking an atom to be all the points that lie nearest to it. With touching spheres as the atoms, it would be +0.060 meV per magnetic atom, in place of +0.062.", "In its projected form, r²SCAN sees the spin density only along the direction that is being tested, so a tilt of the spins away from that direction has no exchange field.", "The finest k-mesh has 3,600 points. The directions' energies are summed on it by tetrahedra, which have no smearing but converge more slowly with the k-mesh. The density, the spin and orbital moments and the elements' shares have a Gaussian smearing of 0.1 eV. The PAW data and the cutoff, of 561 eV, are the defaults of the DFT code."]}, "run_times": {"this_property": ["r²SCAN single point (8 atoms, 450 k-points, spin-polarised): 25 s on 4 vCPUs (Intel Xeon).", "NumPy and SciPy, dipolar sum over the spin density: 2 s on 4 vCPUs (Intel Xeon).", "r²SCAN single point with force-theorem magnetic anisotropy, continued from the converged state (8 atoms, 450 k-points, 3,600-point k-mesh for the non-self-consistent bands, spin-polarised): 4.3 min on 4 vCPUs (Intel Xeon).", "Together these used 19 vCPU-minutes."]}}